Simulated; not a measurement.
{"material": "amorphous Sn₅₀Zn₅₀ oxide", "family": "amorphous oxide semiconductors", "design": {"base": "Sn", "second": "Zn", "second_percent": 50, "third": null, "third_percent": 0, "fourth": null, "fourth_percent": 0}, "nominal_atomic_percent": {"O": 60.0, "Sn": 20.0, "Zn": 20.0}, "method": "One cell of this glass, which learned potentials quenched from the melt and DFT then relaxed. One cell's values scatter about the glass's. Springs kept the hot anions from pairing. So fast a quench leaves more disorder than a real glass has, and the composition may really crystallise or unmix. VASP then calculated the cells in r²SCAN+rVV10 at one k-point, without spin. A cell counts as relaxed if no force is over 0.15 eV/Å. A learned potential proposes how the ions follow a strain or a field, and directions in which it slides are pinned. That can leave one cell's modulus a fifth too high. The moduli are Voigt's averages, an upper bound. Neighbours are counted within 1.32 times the cation's usual distance to its three nearest anions, and their means are over the cations. The mean bond length averages each kind of bond's median. The formation energy is from the elements' crystals and molecules, whose runs had their own cutoff and k-meshes, with no correction. The electrons' responses are plain r²SCAN's. The spectrum is of independent electrons on a finer mesh, with the empty bands raised by HSE06's shift. Tauc's line is fitted where α is 30,000 to 200,000 per cm, and no gap is given where it ends well below the cells' lowest transitions. The index is at 633 nm, from ε∞ in a finite field, with that spectrum's dispersion.", "check_against_measurements": {"summary": "Against measurements on dense films and bulk glasses of oxides and oxynitrides, this method's mean error, and its root-mean-square error in a change, were: density 1% low and 5% (45 cases); Young's modulus 18% low and 21% (29 cases); index 1% high and 3% (34 cases); dielectric constant κ 3% low and 37% (76 cases); Tauc gap 13% low and 23% (31 cases, and 1 with no value). Over amorphous materials of all sorts, they were 1% high and 2% for 50 bond lengths, and 1% high and 13% for 53 coordination numbers. No formation energy or thermal conductivity was compared.", "properties": {"density": {"bar": "met", "least_change_taken_as_resolved": "12%"}, "Young's modulus": {"bar": "missed, with an error in a change of 21% (23% among films), against a bar of 11% and 64% for predicting no change", "least_change_taken_as_resolved": "26%"}, "refractive index": {"bar": "missed, with an error in a change of 4.1% among films, against a bar of 3.5% and 19% for predicting no change", "least_change_taken_as_resolved": "7%"}, "dielectric constant κ": {"bar": "missed, with an error in a change of 37% (45% among films), against a bar of 15% and 90% for predicting no change", "least_change_taken_as_resolved": "57%"}, "mean bond length": {"bar": "missed, with an error in a change of 2.7% among films, against a bar of 2% and 22% for predicting no change", "least_change_taken_as_resolved": "4%"}, "mean coordination number": {"bar": "missed, with an error in a change of 13% (15% among films), against a bar of 10% and 69% for predicting no change", "least_change_taken_as_resolved": "17%"}}}, "atoms_in_the_cell": {"O": 60, "Sn": 20, "Zn": 20}, "density_g_per_cm3": 6.272, "youngs_modulus_gpa": 117.266, "mean_coordination": 5.225, "mean_bond_length_angstrom": 2.045, "formation_energy_ev_per_atom": -1.688, "bulk_modulus_gpa": 116.911, "shear_modulus_gpa": 43.991, "failures": [], "structure_from_the_learned_potential": {"cubic_cell_side_angstrom": 10.728, "positions_angstrom": {"O": [[7.628, 5.751, 7.525], [9.891, 7.037, 7.625], [7.186, 8.003, 4.98], [4.647, 5.225, 8.641], [2.921, 8.251, 2.044], [2.704, 6.974, 5.582], [9.443, 6.453, 10.151], [1.878, 2.759, 9.244], [5.308, 10.223, 7.191], [5.165, 7.045, 3.127], [8.207, 2.508, 3.974], [4.135, 0.554, 1.915], [9.692, 9.611, 1.599], [5.174, 6.697, 6.13], [10.425, 4.471, 8.582], [9.266, 3.896, 0.825], [2.59, 1.145, 4.549], [6.275, 3.528, 6.62], [2.753, 3.922, 5.509], [9.926, 8.006, 4.491], [0.948, 2.334, 1.328], [7.966, 1.126, 7.486], [2.807, 10.492, 9.807], [7.838, 0.075, 4.979], [2.467, 10.174, 6.725], [9.16, 1.436, 1.69], [1.69, 8.935, 4.446], [5.448, 1.488, 4.816], [4.207, 7.909, 8.462], [7.626, 8.848, 7.468], [0.022, 4.576, 3.233], [10.524, 0.18, 3.974], [6.365, 4.683, 1.613], [1.536, 10.457, 1.744], [7.368, 3.715, 9.846], [5.035, 8.878, 0.266], [6.597, 1.932, 1.689], [9.815, 1.747, 9.843], [8.268, 6.719, 1.99], [2.14, 5.109, 8.001], [8.291, 8.873, 10.133], [6.775, 6.653, 10.091], [3.818, 3.283, 2.516], [1.431, 7.638, 10.396], [4.552, 2.803, 10.01], [5.583, 4.459, 4.16], [1.648, 7.632, 7.795], [2.72, 5.909, 3.115], [4.57, 9.512, 4.608], [1.341, 5.039, 10.713], [6.937, 9.731, 2.462], [8.368, 5.396, 4.958], [10.497, 9.573, 6.507], [6.883, 0.548, 10.108], [0.293, 7.257, 2.226], [9.113, 3.172, 6.506], [0.658, 1.794, 6.821], [3.68, 1.947, 7.309], [0.362, 5.724, 5.761], [3.812, 5.837, 0.611]], "Sn": [[3.288, 9.807, 0.859], [4.597, 5.213, 2.438], [4.066, 0.417, 5.956], [7.97, 2.124, 0.185], [0.612, 6.313, 9.067], [1.013, 0.255, 5.567], [9.443, 5.08, 6.743], [8.654, 9.145, 5.696], [8.133, 7.356, 8.734], [6.555, 5.365, 5.744], [0.358, 9.19, 2.954], [0.276, 3.349, 10.4], [7.492, 2.059, 5.794], [6.85, 9.63, 0.497], [3.521, 7.883, 3.979], [1.932, 6.555, 1.289], [7.86, 5.338, 0.429], [3.574, 6.39, 7.346], [2.064, 3.181, 7.236], [0.741, 7.714, 5.992]], "Zn": [[9.693, 1.923, 7.885], [1.508, 4.833, 4.36], [8.528, 0.508, 3.22], [9.555, 7.861, 0.817], [5.768, 8.587, 6.252], [4.184, 3.04, 4.547], [5.527, 0.11, 3.315], [3.316, 4.371, 9.902], [2.742, 9.179, 8.406], [6.85, 10.577, 8.258], [4.874, 6.987, 10.033], [4.83, 2.293, 1.083], [6.985, 7.748, 3.089], [3.462, 1.436, 9.216], [6.902, 3.396, 2.983], [5.902, 3.749, 8.594], [10.685, 0.544, 0.842], [2.374, 1.592, 2.543], [10.002, 3.008, 2.605], [9.584, 6.11, 3.475]]}}, "structure_relaxed_by_dft": {"cubic_cell_side_angstrom": 10.712, "positions_angstrom": {"O": [[7.609, 5.74, 7.523], [9.863, 7.044, 7.617], [7.178, 7.978, 5.008], [4.636, 5.191, 8.604], [2.938, 8.235, 2.049], [2.692, 6.973, 5.57], [9.436, 6.458, 10.148], [1.885, 2.769, 9.249], [5.291, 10.214, 7.196], [5.164, 7.035, 3.127], [8.235, 2.523, 3.94], [4.084, 0.551, 1.893], [9.586, 9.594, 1.692], [5.153, 6.666, 6.09], [10.403, 4.478, 8.589], [9.253, 3.895, 0.843], [2.599, 1.177, 4.536], [6.293, 3.504, 6.594], [2.779, 3.959, 5.528], [9.908, 8.005, 4.494], [0.958, 2.333, 1.329], [8.001, 1.074, 7.423], [2.782, 10.479, 9.774], [7.839, 0.068, 4.925], [2.471, 10.169, 6.702], [9.14, 1.424, 1.671], [1.691, 8.936, 4.438], [5.455, 1.491, 4.791], [4.22, 7.886, 8.409], [7.596, 8.837, 7.478], [0.038, 4.554, 3.232], [10.536, 0.224, 3.955], [6.345, 4.657, 1.592], [1.484, 10.389, 1.695], [7.371, 3.708, 9.823], [5.003, 8.877, 0.224], [6.568, 1.89, 1.698], [9.807, 1.74, 9.835], [8.244, 6.689, 2.006], [2.121, 5.116, 8.001], [8.278, 8.863, 10.138], [6.76, 6.64, 10.08], [3.81, 3.282, 2.511], [1.492, 7.644, 10.378], [4.567, 2.789, 9.98], [5.58, 4.449, 4.149], [1.632, 7.637, 7.789], [2.721, 5.898, 3.115], [4.564, 9.511, 4.598], [1.32, 5.053, 0.007], [6.886, 9.7, 2.45], [8.372, 5.395, 4.957], [10.48, 9.583, 6.503], [6.875, 0.557, 10.084], [0.287, 7.255, 2.206], [9.124, 3.163, 6.499], [0.671, 1.808, 6.807], [3.69, 1.956, 7.291], [0.364, 5.723, 5.764], [3.813, 5.817, 0.604]], "Sn": [[3.247, 9.778, 0.838], [4.594, 5.207, 2.439], [4.076, 0.423, 5.938], [7.953, 2.123, 0.193], [0.615, 6.323, 9.067], [1.021, 0.27, 5.553], [9.434, 5.073, 6.745], [8.632, 9.144, 5.713], [8.118, 7.347, 8.729], [6.556, 5.352, 5.73], [0.344, 9.179, 2.962], [0.273, 3.355, 10.407], [7.522, 2.045, 5.752], [6.813, 9.62, 0.485], [3.525, 7.882, 3.98], [1.938, 6.546, 1.297], [7.85, 5.325, 0.435], [3.567, 6.357, 7.314], [2.072, 3.188, 7.236], [0.736, 7.72, 5.985]], "Zn": [[9.694, 1.903, 7.883], [1.51, 4.828, 4.368], [8.516, 0.395, 3.14], [9.501, 7.858, 0.851], [5.747, 8.555, 6.282], [4.172, 3.034, 4.544], [5.501, 0.14, 3.279], [3.321, 4.352, 9.899], [2.752, 9.164, 8.381], [6.836, 10.583, 8.246], [4.859, 6.965, 10.003], [4.809, 2.281, 1.073], [6.982, 7.733, 3.117], [3.464, 1.427, 9.195], [6.877, 3.372, 2.979], [5.908, 3.73, 8.56], [10.667, 0.552, 0.83], [2.366, 1.628, 2.538], [9.939, 2.978, 2.676], [9.578, 6.083, 3.471]]}}, "run_times": ["melt and quench on the learned potential PET-MAD-S 1.6 (with VASP's single points, to correct its pressure), 6 runs (100 atoms): 2,689 to 5,855 s each on 16 vCPUs (AMD EPYC).", "r²SCAN+rVV10 relaxation in VASP, 6 runs (100 atoms): 730 to 8,000 s each on 16 vCPUs (AMD EPYC, Intel Xeon).", "r²SCAN response to a field in VASP, 4 runs (100 atoms): 1,314 to 4,286 s each on 16 vCPUs (AMD EPYC, Intel Xeon).", "r²SCAN+rVV10 force constants in VASP, 4 runs (100 atoms): 1,707 to 2,244 s each on 16 vCPUs (AMD EPYC).", "r²SCAN+rVV10 elastic constants in VASP, 6 runs (100 atoms): 2,342 to 3,672 s each on 16 vCPUs (AMD EPYC).", "HSE06 levels in VASP, 4 runs (100 atoms): 253 to 448 s each on 16 vCPUs (AMD EPYC).", "r²SCAN optical spectrum in VASP, 4 runs (100 atoms): 1,374 to 2,461 s each on 16 vCPUs (AMD EPYC, Intel Xeon)."]}